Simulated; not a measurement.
{"formula": "Na2LiAs2", "space_group": "C2/m", "property": "Bader charges", "method": {"name": "r²SCAN, with Bader's analysis of the density", "program": "our DFT code", "known_error": "In our tests on over 100 crystals, our DFT code's and VASP's mean charges of an element differed by 0.01 e in the median, and by about 0.3 e at most, in perchlorates, where our DFT code's match a calculation with all the electrons."}, "notes": ["Sites are numbered by element in the order of the structure's list, and are given only where an element's atoms differ by 0.05 e or more.", "A Bader charge is not an oxidation state: in a salt it's usually smaller, and in an alloy it also counts how the atoms share the space.", "Our own script averages the atoms' charges, and gives any maximum of the density on a bond between two like atoms of a non-metal or metalloid to those atoms.", "Electrons between the atoms, as in an electride, count as an atom's unless the density has a maximum there."], "structure": {"cell": {"a": 11.059, "b": 4.359, "c": 10.249, "beta": 119.36}, "sites": [["Na", "4i", 0.01, 0, 0.1826], ["Na", "4i", 0.1896, 0, 0.6012], ["Li", "4i", 0.2749, 0, 0.1257], ["As", "4i", 0.3749, 0, 0.9398], ["As", "4i", 0.4884, 0, 0.61]], "relaxed_in": "r²SCAN", "starting_structure": "a calculated one from the Alexandria database"}, "values": {"mean_charges_e": {"Na": 0.82, "Li": 0.86, "As": -1.25}, "charges_of_unlike_sites_e": {"As1": -1.32, "As2": -1.18}, "mean_basin_volumes_Å3": {"Na": 10.1, "Li": 3.8, "As": 41.8}}, "ground_state": {"method": "r²SCAN", "program": "our DFT code", "energy_above_hull_meV_per_atom": 39, "magnetic_order": "none"}, "run_times": {"this_property": ["Our DFT code, r²SCAN single point with Bader charges (10 atoms, 432 k-points): 14 s on 16 vCPUs (Intel Xeon)."]}}